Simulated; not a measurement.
{"formula": "CsRb2OsO4", "space_group": "I-4m2", "property": "magnetic ground state among collinear orders", "method": {"name": "r²SCAN", "program": "dft", "known_error": "On insulators without a U in our tests, it told rightly whether a magnet has a net moment or is an antiferromagnet in 124 of 135, missed measured ordered moments by 0.4 μB on average, and gave an order to 9 of 22 that really have none. Its competing phases and elements may have used any of our builds. Put on one zero, their energies agreed within 0.13 meV per atom in nine of ten, but about one magnetic run in fifty ended in another state."}, "notes": ["The moments are spins alone, and a site's is that within a sphere whose radius is about 0.4 of its atom's shortest bond. That holds only a third to three quarters of a 4d or 5d ion's spin.", "The values with spin–orbit coupling rest on a further run, with no atom moved and the spins started along c. All the others leave it out.", "The magnetic orders were compared without spin–orbit coupling, which is strong on Os, and can change which is lowest."], "caution": "Some of these results are doubtful; see the notes after them.", "structure": {"cell": {"a": 6.616, "c": 7.753}, "sites": [["Cs", "2a", 0, 0, 0], ["Rb", "2b", 0, 0, 0.5], ["Rb", "2c", 0, 0.5, 0.25], ["Os", "2d", 0, 0.5, 0.75], ["O", "8h", 0.3035, 0.8035, 0.25]], "relaxed_in": "r²SCAN", "starting_structure": "a calculated one from the Alexandria database"}, "values": {"magnetic_order": "antiferromagnetic", "kind_of_order_is_decided_in_this_method": false, "net_moment_μB_per_formula_unit": 0.0, "site_moments_μB": {"Os": [0.33, -0.33], "O": [0.21, -0.21, 0.03, -0.03]}, "with_spin_orbit": {"sizes_of_spin_moments_μB": {"Os": 0.32, "O": {"from": 0.02, "to": 0.2}}}, "without_it_on_the_same_k_points": {"sizes_of_spin_moments_μB": {"Os": 0.33, "O": {"from": 0.03, "to": 0.21}}}, "list_of_orders_from_another_structure_or_filling": [{"order": "the ground state's order (spins opposed in all of the Os–Os pairs at 6.05 Å and none at 6.10 Å)", "energy_meV_per_magnetic_atom": -0.8}, {"order": "spins opposed in all of the Os–Os pairs at 6.05 Å and all at 6.10 Å", "energy_meV_per_magnetic_atom": -0.1}, {"order": "parallel spins", "energy_meV_per_magnetic_atom": 0}, {"order": "spins opposed in none of the Os–Os pairs at 6.05 Å and all at 6.10 Å", "energy_meV_per_magnetic_atom": 0.2}]}, "ground_state": {"method": "r²SCAN", "program": "dft", "energy_above_hull_meV_per_atom": 6}, "notes_on_the_results": {"notes": ["By their coarse meshes of k-points, the list's energies can be several meV off.", "The runs in the list of orders had another structure, spin state or filling of the orbitals than the ground state, so their energies don't measure the coupling of its spins.", "The magnetic order is undecided, since the lowest states are too close to rank with confidence. One of them has a net moment of 1.0 μB per formula unit, and the values are for another. Spins are opposed in half of the Os–Os pairs at 6.08 Å and in all at 6.62 Å. The spins form alternating (110) layers, 4.7 Å apart. With its spins parallel, the net moment is 1.00 μB per formula unit, which counts the spin outside the spheres too.", "This is the lowest state found from 12 collinear starts. The list's distances and energies, per Os, are from rougher runs with fewer k-points, on one structure close to the final one. With the two compared states relaxed and with the full k-points, this state lies 0.8 meV per Os below parallel spins. The gap depends on the order: in r²SCAN and on the same k-points, another state, with a net moment of 1.0 μB per formula unit, has a gap that is 0.12 eV narrower.", "Parallel spins gain 98 meV per Os on leaving the crystal's symmetry, under which the electrons share a degenerate level's orbitals equally. That comes from filling some of those orbitals rather than others, together with the distortion, and mostly from the filling if the atoms hardly move. The comparison of the orders allows for it.", "A distortion to a lower symmetry strains the crystal by up to 0.8% and shifts atoms by up to 0.03 Å, which is averaged out in the structure that is given. Before that averaging, Os has 4 O (2 at 1.80 and 2 at 1.88 Å).", "Without a U, the gap in r²SCAN of a compound with moments on an open d shell can be several times too narrow."]}}